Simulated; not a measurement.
{"formula": "MgFe4As12", "space_group": "Im-3", "property": "orbital make-up of the electronic states", "method": {"name": "r²SCAN, with Löwdin's projections of the states", "program": "our DFT code", "known_error": "In our tests on 61 crystals, our DFT code and VASP agreed within 0.05 eV on a centre and 1 point on a share nine times in ten, but another choice of orbitals often changes a share by 10 to 60% of itself, and typically moves a centre by 0.1 eV, or by 0.3 for an early metal's d and 0.7 for a metal's p."}, "notes": ["Our DFT code projects the states on free atoms' orbitals, made orthogonal by Löwdin's method, and our own script averages over energy, so counts and shares are approximate.", "A shell's centre is the mean energy of the middle 80% of its filled states, over all its element's atoms, and its marks are the means around their 10% and 90% points. Its count includes its share of the bonds, so a formally empty shell has one too.", "Energies are from the Fermi level, and states are counted down to −12 eV, or −17 for As 4s and As 4p. A shell may have gaps between its marks, so its centre is a mean and needn't be a level. Weight in a distant band can pull a mark far out, and the centre too.", "Densities of states are of both spins, and are converged to about 5%, except beside narrow peaks and in dips. Those at the Fermi level are averaged over about 0.1 eV, so beside a steep edge they take in its tail.", "The rest of the states lies in shells that aren't named, such as most elements' outer s, or in no orbital, as between the atoms. Most metals' empty p shells aren't projected on, so their neighbours' counts and shares take in part of that weight.", "The remaining notes are on the crystal's structure and ground state.", "r²SCAN puts the magnetic metals Cr, Fe and Co too low in energy beside many of their compounds, so one that has been made can seem unstable, most of all where that element is among its competing phases.", "r²SCAN can give a metal moments that are too large, or that the real one lacks, and can choose the wrong order."], "values": {"filled_shells": {"Fe 3d": {"electrons_per_atom": 6.9, "centre_eV": -1.82, "lower_mark_eV": -4.0, "upper_mark_eV": -0.4}, "As 4s": {"electrons_per_atom": 1.7, "centre_eV": -10.9, "lower_mark_eV": -13.6, "upper_mark_eV": -5.9}, "As 4p": {"electrons_per_atom": 3.4, "centre_eV": -3.47, "lower_mark_eV": -8.0, "upper_mark_eV": -1.0}}, "states_at_the_fermi_level_per_eV_per_atom": 0.28, "mean_states_per_eV_per_atom_in_ranges_from_the_fermi_level": {"−1.5 to 0 eV": 0.82, "−0.3 to 0 eV": 0.54, "0 to 0.3 eV": 0.24, "0 to 1.5 eV": 0.3}, "shares_at_the_fermi_level_percent": {"Fe 3d": 49, "As 4p": 38, "As 4s": 5, "the rest": 9}, "states_at_the_fermi_level_per_eV_per_atom_of_its_element": {"Fe 3d": 0.58, "As 4s": 0.02, "As 4p": 0.15}}, "structure": {"cell": {"a": 8.32}, "sites": [["Mg", "2a", 0, 0, 0], ["Fe", "8c", 0.25, 0.25, 0.25], ["As", "24g", 0, 0.1509, 0.342]], "relaxed_in": "r²SCAN", "starting_structure": "a calculated one from the Alexandria database"}, "ground_state": {"method": "r²SCAN", "program": "our DFT code", "energy_above_hull_meV_per_atom": 73, "magnetic_order": "antiferromagnetic"}, "notes_on_the_results": {"notes": ["Within 1.5 eV of the Fermi level the density of states, per eV and atom and averaged over about 0.1 eV, is highest (1.45) at −1.30 eV. Within 1.5 eV of the Fermi level it is lowest (0.13) at +0.75 eV."]}, "run_times": {"this_property": ["Our DFT code, r²SCAN single point with density of states (34 atoms, 5×5×5 k-mesh, 8×8×8 k-mesh for the density of states, spin-polarised): 47 s on 16 vCPUs (AMD EPYC)."]}}